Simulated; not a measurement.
{"formula": "YInO3", "space_group": "P6_3cm", "property": "point defect", "of": {"defect": "Mn on In's site"}, "method": {"name": "r²SCAN supercell at one k-point, searched from several starting structures in PBEsol, relaxed in VASP, given its energies by single points in our DFT code, corrected for its size, and set against HSE06's band edges, with VASP's changes of energy in a larger supercell of 210 atoms", "program": "VASP 6.6.1 for the supercells' structures, with our DFT code for their energies, our DFT code for the band edges and the permittivity, and pydefect 0.10.1 for the correction", "known_error": "Twenty-nine levels of Ti to Cu, nearly all in tetrahedral semiconductors, were 0.2 eV from measured ones on average, but both in gaps of over 3.5 eV were 0.8 too high; formation energies were 0.5 eV off for Schottky and Frenkel pairs, nearly all in halides, and a like calculation of neutral oxygen vacancies was 0.8 eV off; those tests had no larger supercell. All those tests but the oxygen vacancies' had VASP's energies for the supercells, and not our DFT code's. The cells weren't relaxed again in our DFT code, which would usually change the energies only slightly. A capture's relaxation and emission peak are more sensitive to that."}, "notes": ["Charges from +4 to −2 were calculated, in a supercell of 90 atoms whose images lie 10.9 Å apart. There, at one mean-value k-point, away from Γ, VASP relaxed 54 defect structures with PBEsol, and then, with r²SCAN, the best at each charge that the defect held. A relaxation stops, often at its first step in the second functional, once it is predicted to gain under 4 meV more in the first or 8 meV in the second, and that gain is counted. One that runs out of steps may have up to 50 meV left. The size correction (after Kumagai and Oba) uses a static permittivity of 12.5 to 12.7 by axis.", "The remaining notes are on the crystal's structure and ground state.", "The gap in r²SCAN is typically 20 to 30% too narrow, by our tests."], "caution": "Some of these results are doubtful; see the notes after them.", "values": {"host_band_gap_eV": 3.57, "stable_charges": [2, 1, 0, -1], "further_charges_may_be_stable": true, "transition_levels": [{"charges": "+2/+1", "above_valence_band_eV": 0.87, "below_conduction_band_eV": 2.7}, {"charges": "+1/0", "above_valence_band_eV": 1.43, "below_conduction_band_eV": 2.14}, {"charges": "0/-1", "above_valence_band_eV": 3.4, "below_conduction_band_eV": 0.17}], "formation_energy_with_fermi_level_at_valence_band_top_eV": {"+4": -1.54, "+2": -2.14, "+1": -1.27, "0": 0.16, "-1": 3.56}, "formation_energy_with_fermi_level_in_mid_gap_eV": 0.16, "growth_for_these_energies": {"favours_the_defect": "most", "chemical_potentials_from_elements_at_0_K_eV": {"Mn": -1.93, "In": -1.06}, "in_equilibrium_with": ["solid In₂O₃ from the Materials Project", "solid Y₂O₃ from the Materials Project", "solid YMnO₃ from the Materials Project"]}, "unpaired_electrons": {"+2": 2, "+1": 3, "0": 4, "-1": 5}, "capture_of_a_carrier": {"charge_before": 1, "captures": "electron", "zero_phonon_line_eV": 2.14, "relaxation_energy_eV": null, "mean_phonon_energy_meV": null, "huang_rhys_factor": null, "classical_barrier_to_nonradiative_capture_eV": null, "emission_peak_if_radiative_eV": null, "emission_width_at_300_K_eV": null}}, "structure": {"cell": {"a": 6.288, "c": 12.27}, "sites": [["Y", "2a", 0, 0, 0], ["Y", "4b", "1/3", "2/3", 0.0356], ["In", "6c", 0.3334, 0, 0.2702], ["O", "2a", 0, 0, 0.3022], ["O", "4b", "1/3", "2/3", 0.2422], ["O", "6c", 0.3059, 0, 0.0991], ["O", "6c", 0.3622, 0, 0.4397]], "relaxed_in": "r²SCAN", "starting_structure": "a measured one from the Crystallography Open Database"}, "ground_state": {"method": "r²SCAN", "program": "our DFT code", "energy_above_hull_meV_per_atom": 4, "magnetic_order": "none"}, "notes_on_the_results": {"notes": ["Aligned by the mean electrostatic potential, HSE06's valence-band top lies 0.69 eV below r²SCAN's, and its conduction-band bottom 0.24 eV above r²SCAN's, whose gap is 2.64 eV with the supercell's settings. Unless it is said below, a deep level stays put while those edges move, so its depth changes by that edge's shift.", "The formation energies and levels are from single points in our DFT code with r²SCAN, at the same k-point, on the structures that VASP relaxed: the perfect cell's and the defect's at charges of +4, +2, +1, 0, −1 and −2. The elements' energies are our DFT code's too, as the chemical potentials are. The structures, the spins, the orbitals that decide which states count, the changes in the larger supercell and the relaxation that follows a capture are VASP's. So are r²SCAN's own gap and band edges above. Any other structure's energy is VASP's, plus the two codes' difference at the nearest of those charges.", "With r²SCAN, VASP also relaxed the states that are stable or nearly so in a larger supercell, of 210 atoms whose images lie 13.8 Å apart, and corrected them likewise. That changed their energies by −0.04 eV at +2, 0.00 eV at +1, −0.02 eV at 0 and 0.00 eV at −1. The results include those changes, while the structures, the relaxation that follows a capture and any other state's energy are the first cell's. Counting from the valence-band top, the first cell alone gave (+2/+1) at 0.83 eV; (+1/0) at 1.45 eV; (0/−1) at 3.37 eV.", "At a charge of +2, with two unpaired electrons and 83% of the atoms' spin on one Mn, it has 5 O at 1.78 to 1.94 Å, where In had 5 O at 2.09 to 2.13 Å. At a charge of +1, with three unpaired electrons and 93% of the atoms' spin on one Mn, it has 5 O at 1.86 to 1.92 Å, where In had 5 O at 2.09 to 2.13 Å. At a charge of 0, with four unpaired electrons and 96% of the atoms' spin on one Mn, it has 5 O at 1.91 to 2.03 Å, where In had 5 O at 2.09 to 2.13 Å. At a charge of −1, with five unpaired electrons and 93% of the atoms' spin on one Mn, it has 5 O at 2.05 to 2.13 Å, where In had 5 O at 2.09 to 2.13 Å.", "These energies put the crystal 4 meV per atom above its competing phases of other formulas, which is within the functional's error, so it is taken as level with them, which narrows the chemical potentials' range or fixes them.", "At a charge of +1 the defect can capture an electron from the conduction-band bottom, which frees 2.14 eV. The energy that the atoms then give to phonons is too sensitive to the small forces that were left on the initial structure, so it isn't given, and nor is what follows from it. Any error in HSE06's gap passes into these energies. Transitions within Mn's own d or f shells weren't calculated.", "At a charge of 0 at least one starting structure didn't settle, or rearranged the whole cell, and is left out. Where Mn has a partly filled d or f shell, its levels are less sure, since r²SCAN misplaces such a shell. At a charge of +4 a state with two unpaired electrons lay lowest in PBEsol, but had some of its charge in a band. So the one that was kept, with no unpaired electrons, may be an excited state, and that charge more stable than it seems.", "These numbers aren't settled, and are only for information. With the Fermi level at the valence-band top, the formation energy came out at 12.14 eV at a charge of −2.", "O₂ is taken as no richer than at 1000 K and 1 bar, and all else is at 0 K. With the Fermi level less than 1.27 eV above the valence-band top, or less than 0.01 eV below the conduction-band bottom, its energy is below zero, so it would form until it had pushed the Fermi level back.", "The level (0/−1) lies inside r²SCAN's own conduction band, and would leave the gap if it moved with that edge to HSE06's. Only the nearest neighbours are listed, so longer bonds may be left out. HSE06 often makes so wide a gap too narrow, by a few tenths of an eV or, in the widest, by over 2 eV, so levels may lie further from one edge or both than is given, and one just inside the true gap may be missed. The edges' error also passes into the formation energies of charged states, and of those with a shallow or localised carrier.", "The remaining notes are on the crystal's structure and ground state.", "Learned potentials relaxed some other structures of this formula and put them higher, and DFT didn't calculate them, so one may still be lower."]}, "run_times": {"this_property": ["Our DFT code, r²SCAN single point, 8 runs: from 22 s (30 atoms, 32 k-points) to 2.5 min (90 atoms, 1 k-point, spin-polarised, charged cell) on 4 vCPUs (Intel Xeon), summing to 12 min.", "Our DFT code, HSE06 single point with band energies (30 atoms, 32 k-points, bands at 3 k-points): 97 s on 16 vCPUs (AMD EPYC).", "Our DFT code, r²SCAN single point with band energies (30 atoms, 75 k-points, bands at 4 k-points): 42 s on 4 vCPUs (Intel Xeon Platinum 8488C).", "Our DFT code, r²SCAN DFPT Γ-point phonons, permittivity and Born charges with their ground state (30 atoms, 75 k-points, further k-points of its own for the field's response): 14 min on 4 vCPUs (Intel Xeon Platinum 8375C).", "pydefect, finite-size charge corrections, 54 runs: 2 to 5 s each on 4 vCPUs, summing to 2.5 min.", "Its runs, timed or not, include those on the perfect crystal, and any on an element, but not those behind its hull of competing phases."]}}